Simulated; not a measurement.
{"formula": "K3Ag3As2", "space_group": "R-3m", "property": "point defect", "of": {"defect": "O on As's site"}, "method": {"name": "HSE06 supercell at one k-point, with the atoms held where r²SCAN+rVV10 left them after a search in PBEsol, and corrected for its size", "program": "VASP 6.6.1, with our DFT code for the band gap and the permittivities, and pydefect 0.10.1 for the correction"}, "notes": ["Charges from +1 to −3 were calculated, in a supercell of 48 atoms whose images lie 11.5 Å apart. There, at one mean-value k-point, away from Γ, VASP relaxed 20 defect structures with PBEsol, and then, with r²SCAN+rVV10, the best at each charge that the defect held. A relaxation stops, often at its first step in the second functional, once it is predicted to gain under 4 meV more in the first or 8 meV in the second, and that gain is counted. One that runs out of steps may have up to 50 meV left. The size correction (after Kumagai and Oba) uses a static permittivity of 11.6 to 11.9 by axis.", "Only the nearest neighbours are listed, so longer bonds may be left out.", "The remaining notes are on the crystal's structure and ground state.", "The gap in r²SCAN+rVV10 is typically 20 to 30% too narrow, by our tests."], "values": {"host_band_gap_eV": 1.64, "stable_charges": [1, -1], "transition_levels": [{"charges": "+1/-1", "above_valence_band_eV": 1.47, "below_conduction_band_eV": 0.17}]}, "structure": {"cell": {"a": 5.909, "c": 21.313}, "sites": [["K", "3a", 0, 0, 0], ["K", "6c", 0, 0, 0.4089], ["Ag", "9d", 0.5, 0, 0.5], ["As", "6c", 0, 0, 0.2557]], "relaxed_in": "r²SCAN+rVV10", "starting_structure": "a measured one from the Crystallography Open Database"}, "ground_state": {"method": "r²SCAN+rVV10", "program": "our DFT code", "energy_above_hull_meV_per_atom": 0, "magnetic_order": "none"}, "notes_on_the_results": {"notes": ["VASP then ran HSE06 on three of the defect's structures and on the perfect cell, with the atoms held. Those are the states that were stable in r²SCAN or might become so, and the hybrid hasn't tested any other charge. The valence-band top is the perfect cell's highest level, moved by r²SCAN's step from its k-point to the true top, and the gap of 1.6 eV is HSE06's by our DFT code.", "As the Fermi level rises through the gap, the defect's charge goes from +1 to −1. (+1/−1) lies 1.47 eV above the valence-band top and 0.17 eV below the conduction-band bottom. It takes more than one electron at once (negative U), and there the charge 0 lies 0.14 eV higher by a hydrogen-like estimate.", "Counting from the valence-band top, the study from r²SCAN+rVV10's energies, in the same gap, has (+1/−1) at 1.42 eV.", "At a charge of +1, it has 3 Ag at 2.20 Å and 4 K at 3.25 to 3.42 Å, where As had 3 Ag at 2.55 Å and 4 K at 3.27 to 3.41 Å, and lies 0.5 Å off the site. At a charge of −1, it has 1 Ag at 2.14 Å and 4 K at 2.53 to 2.66 Å, where As had 3 Ag at 2.55 Å and 4 K at 3.27 to 3.41 Å (of which 1 K is now 4.78 Å away and 2 Ag are now 3.69 to 3.72 Å away), and lies 1.5 Å off the site."], "on_the_method": {"known_error": "Twenty donors' levels were 0.13 eV from measured ones on average, but the eight deeper than 0.1 eV were 0.3 off and the worst 1.2."}}, "run_times": {"this_property": ["Our DFT code, r²SCAN single point, 2 runs (8 atoms): 6 s (50 k-points) and 6 s (196 k-points) on 4 vCPUs (AMD EPYC).", "Our DFT code, r²SCAN single point with band energies, 2 runs (8 atoms, 50 k-points): 4 s (bands at 12 k-points) and 7 s (bands at 48 k-points) on 4 vCPUs (AMD EPYC).", "Our DFT code, HSE06 single point with band energies (8 atoms, 108 k-points, bands at 2 k-points): 78 s on 16 vCPUs (AMD EPYC).", "Our DFT code, r²SCAN single point with band energies (8 atoms, 108 k-points, bands at 4 k-points): 8 s on 4 vCPUs (AMD EPYC).", "Our DFT code, r²SCAN DFPT Γ-point phonons, permittivity and Born charges with their ground state (8 atoms, 128 k-points, further k-points of its own for the field's response): 62 s on 16 vCPUs (AMD EPYC).", "pydefect, finite-size charge corrections, 23 runs: 2 to 3 s each on 4 vCPUs (Intel Xeon), summing to 49 s.", "Its runs, timed or not, include those on the perfect crystal, and the semilocal search for the defect's structures."]}}